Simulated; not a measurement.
{"formula": "BaLa2ZnO5", "space_group": "I4/mcm", "property": "point defect", "of": {"defect": "Ba vacancy"}, "method": {"name": "r²SCAN supercell at one k-point, searched from several starting structures in PBEsol, corrected for its size, and set against HSE06's band edges", "program": "VASP 6.6.1, with our DFT code for the band edges and the permittivity, and pydefect 0.10.1 for the correction", "known_error": "This sort of defect wasn't checked systematically, but donors' levels deeper than 0.1 eV were 0.4 eV from measured ones on average, and anion vacancies' 0.6 eV, and localised holes were up to 0.8 eV too deep; formation energies were 0.5 eV off for Schottky and Frenkel pairs, nearly all in halides, and a like calculation of neutral oxygen vacancies was 0.8 eV off."}, "notes": ["Charges from +2 to −2 were calculated, in a supercell of 72 atoms whose images lie 9.8 Å apart. There, at one mean-value k-point, away from Γ, VASP relaxed 24 defect structures with PBEsol, and then, with r²SCAN, the best at each charge that the defect held. A relaxation stops, often at its first step in the second functional, once it is predicted to gain under 4 meV more in the first or 8 meV in the second, and that gain is counted. One that runs out of steps may have up to 50 meV left. The size correction (after Kumagai and Oba) uses a static permittivity of 25 to 34 by axis.", "At a charge of 0 or above, the vacancy's holes can bond the anions around it in many ways. So further starting structures brought those anions together, or moved one towards the empty site. The most promising new structures, if any, were also relaxed in r²SCAN, and count where it finds them clearly lower. A still lower one isn't ruled out. Much of the conduction-band bottom lies on La, whose 4f levels r²SCAN misplaces, so the defect's levels are less sure than usual.", "The remaining notes are on the crystal's structure and ground state.", "The gap in r²SCAN is typically 20 to 30% too narrow, by our tests."], "caution": "Some of these results are doubtful; see the notes after them.", "structure": {"cell": {"a": 6.905, "c": 11.588}, "sites": [["Ba", "4a", 0, 0, 0.25], ["La", "8h", 0.1747, 0.6747, 0], ["Zn", "4b", 0, 0.5, 0.25], ["O", "4c", 0, 0, 0], ["O", "16l", 0.1452, 0.6452, 0.3661]], "relaxed_in": "r²SCAN", "starting_structure": "a measured one from the Crystallography Open Database"}, "values": {"host_band_gap_eV": 4.65, "stable_charges": [2, -1, -2], "further_charges_may_be_stable": true, "transition_levels": [{"charges": "+2/-1", "above_valence_band_eV": 0.31, "below_conduction_band_eV": 4.34}, {"charges": "-1/-2", "above_valence_band_eV": 0.62, "below_conduction_band_eV": 4.03, "kind": "hole localised at the defect"}], "formation_energy_with_fermi_level_at_valence_band_top_eV": {"+2": 3.39, "0": 4.17, "-1": 4.32, "-2": 4.94}, "formation_energy_with_fermi_level_in_mid_gap_eV": 0.29, "growth_for_these_energies": {"favours_the_defect": "most", "chemical_potentials_from_elements_at_0_K_eV": {"Ba": -4.84}, "in_equilibrium_with": ["O₂ gas at 1000 K and 1 bar", "solid La₂O₃ from the Materials Project", "solid ZnO from the Materials Project"]}, "opposite_growth": {"chemical_potentials_from_elements_at_0_K_eV": {"Ba": -2.04}, "in_equilibrium_with": ["solid BaZn₁₃ from the Materials Project", "solid BaLa₂O₄ from the Materials Project", "solid Ba₂ZnO₃ from the Materials Project"], "adds_to_formation_energy_eV": 2.8}, "unpaired_electrons": {"+2": 0, "-1": 1, "-2": 0}, "capture_of_a_carrier": {"charge_before": -1, "captures": "electron", "zero_phonon_line_eV": 4.03, "relaxation_energy_eV": 1.02, "mean_phonon_energy_meV": 39, "huang_rhys_factor": 26.4, "classical_barrier_to_nonradiative_capture_eV": 2.23, "emission_peak_if_radiative_eV": 3.01, "emission_width_at_300_K_eV": 0.59}}, "ground_state": {"method": "r²SCAN", "program": "our DFT code", "energy_above_hull_meV_per_atom": 0, "magnetic_order": "none"}, "notes_on_the_results": {"notes": ["Aligned by the mean electrostatic potential, HSE06's valence-band top lies 0.75 eV below r²SCAN's, and its conduction-band bottom 0.29 eV above r²SCAN's, whose gap is 3.61 eV with the supercell's settings. Unless it is said below, a deep level stays put while those edges move, so its depth changes by that edge's shift.", "The level (+2/−1) is where those two charges cross, but the charge +1 may be stable between them, since its electron might trap itself in so polar a crystal, and no distortion that would trap it was calculated. Whatever that state's energy, the charges +2 and 0 cross 0.39 eV above the valence-band top and 4.26 eV below the conduction-band bottom. At the level (−1/−2) the hole is localised on a single O (one with 1 Ba and 4 La neighbours). Its energy is taken from the orbital that it empties, in the distorted cell with that orbital filled, since r²SCAN would spread it out, and moves with the valence-band top from r²SCAN to HSE06.", "At a charge of −2, its 10 nearest O (at first 2.90 to 2.97 Å away) move about 0.15 Å outwards, and its 4 nearest Zn (at first 3.45 Å away) move about 0.05 Å inwards. At a charge of +2, one O atom nearby moves 2.3 Å towards the site, and then has 2 O at 1.49 Å. At a charge of −1 the defect has the localised hole. 77% of its orbital is on one O. The O's 4 bonds to La, of 2.52 Å, lengthen by 0.09 Å, and its bond to Ba, of 2.82 Å, lengthens by 0.21 Å.", "At a charge of 0 it or the atoms near it can rearrange, but the best such structure that was found misses being stable by 0.16 eV where it comes nearest: one O atom nearby moves 1.4 Å towards the site, and then has 1 O at 1.51 Å.", "At a charge of −1 the defect can capture an electron from the conduction-band bottom, which frees 4.03 eV. The atoms then move, by 3.0 amu^½ Å in mass-weighted distance, and give 1.02 eV to phonons, so the emission peaks at 3.01 eV. Of that relaxation, 0.36 eV is the correction for the cell's size, mostly for the ions' polarisation beyond it. The motion and its forces are only those within the cell. By the forces that set off that motion, the phonons' mean energy is 39 meV, and so the Huang–Rhys factor is 26. That makes the band 0.47 eV wide at half its height in the cold, and 0.59 eV at 300 K. The two states' parabolas cross 2.2 eV up, which is the classical barrier to capture without light. Any error in HSE06's gap passes into these energies. Stiff modes rule the phonons' mean energy, so the Huang–Rhys factor is a lower bound. In our tests in GaN, this method's emission peaks were 0.15 to 0.9 eV too low.", "These further numbers aren't settled. With a calculated band mass of 0.9 free-electron masses, a hydrogen-like model would bind the electron at a charge of +1 by roughly 0.052 eV.", "With the Fermi level at the valence-band top, La on Ba's site and a distant vacancy of La together cost 0.7 eV less, so there this vacancy may turn into such a pair. By this method a hole also traps itself in the perfect crystal, by 0.33 eV, so no more than the rest of its depth binds it to the defect.", "O₂ is taken as no richer than at 1000 K and 1 bar, and all else is at 0 K. With the Fermi level less than 2.18 eV below the conduction-band bottom its energy is below zero, so it would form until it had pushed the Fermi level back.", "Only the nearest neighbours are listed, so longer bonds may be left out. HSE06 often makes so wide a gap too narrow, by a few tenths of an eV or, in the widest, by over 2 eV, so levels may lie further from one edge or both than is given, and one just inside the true gap may be missed. The edges' error also passes into the formation energies of charged states, and of those with a shallow or localised carrier."]}, "run_times": {"this_property": ["Our DFT code, r²SCAN single point (18 atoms, 32 k-points): 10 s on 4 vCPUs (AMD EPYC).", "Our DFT code, HSE06 single point with band energies (18 atoms, 16 k-points, bands at 1 k-point): 37 s on 16 vCPUs (AMD EPYC).", "Our DFT code, r²SCAN single point with band energies (18 atoms, 75 k-points, bands at 4 k-points): 11 s on 4 vCPUs (AMD EPYC).", "Our DFT code, r²SCAN DFPT Γ-point phonons, permittivity and Born charges with their ground state (18 atoms, 32 k-points, further k-points of its own for the field's response): 23 s on 16 vCPUs (AMD EPYC).", "pydefect, finite-size charge corrections, 25 runs: 2 to 8 s each on 4 vCPUs, summing to 70 s.", "Its runs, timed or not, include those on the perfect crystal, and any on an element, but not those behind its hull of competing phases."]}}